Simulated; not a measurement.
{"formula": "Ba2CaAl2P4", "space_group": "C2/m", "property": "large polarons", "method": {"name": "r²SCAN+rVV10, by Fröhlich's model and Feynman's solution of it, from the band masses, the Born charges and the vibrations at Γ, with the response to a field in r²SCAN", "program": "dft", "known_error": "In our tests on six simple semiconductors and halides, the electrons' coupling lay within 20% of the value that follows from measurements in five (listed by Devreese, arXiv:cond-mat/0004497) and was half of it in CuCl (whose measured phonon we took from memory), and holes, edges of d or f bands and compounds of Pb, Bi or Po weren't tested."}, "notes": ["Masses are in electron masses, at the polar phonons' energy from each band edge, and α is the Fröhlich coupling. The model leaves out short-range forces, which can trap a carrier whatever its α.", "Here k is in the reciprocal vectors of the cell that is given."], "caution": "Some of these results are doubtful; see the notes after them.", "structure": {"cell": {"a": 15.568, "b": 4.015, "c": 7.581, "beta": 109.69}, "sites": [["Ba", "4i", 0.1233, 0, 0.5421], ["Ca", "2a", 0, 0, 0], ["Al", "4i", 0.329, 0, 0.0229], ["P", "4i", 0.2109, 0, 0.1747], ["P", "4i", 0.4723, 0, 0.2469]], "relaxed_in": "r²SCAN+rVV10", "starting_structure": "a calculated one from the Alexandria database"}, "values": {"electron_frohlich_coupling": 0.822, "electron_polaron_binding_meV": 27, "electron_polaron_mass_m_e": 0.41, "hole_frohlich_coupling": 1.19, "hole_polaron_binding_meV": 40, "hole_polaron_mass_m_e": 1.0, "mean_longitudinal_polar_phonon_meV": 33}, "ground_state": {"method": "r²SCAN+rVV10", "program": "dft", "energy_above_hull_meV_per_atom": 6, "magnetic_order": "none"}, "notes_on_the_results": {"notes": ["ε∞ is 8.12 and ε₀ is 16.1, and 1/ε∞ − 1/ε₀, as a mean over directions, is 0.0609. The longitudinal polar modes that screen most lie between 17 and 56 meV. One mean stands for them only roughly.", "Electrons, at the zone-boundary point k = (1, 0, 0): the conductivity mass is 0.34, and α uses ⟨√m⟩² = 0.42. Summed over the polar modes, α is 0.82, and with a mean phonon of 33 meV the length √(ħ/2mω) is 16.7 Å. The polaron is bound by 27.3 meV, and its mass is 0.41. With the band's anisotropy, the coupling is taken to add to the polaron's mass as α = 1.01 would in a round band. By direction and band, the masses run from about 0.17 to 1.1 or more, so one mass stands for them only roughly.", "Holes, at a point near k = (0.93, 0.12, 0): the conductivity mass is 0.78, and α uses ⟨√m⟩² = 0.88. Summed over the polar modes, α is 1.19, and with a mean phonon of 33 meV the length √(ħ/2mω) is 11.4 Å. The polaron is bound by 40.1 meV, and its mass is 1.0. With the band's anisotropy, the coupling is taken to add to the polaron's mass as α = 1.36 would in a round band. By direction and band, the masses run from about 0.44 to 1.9 or more, so one mass stands for them only roughly. Another valley at the zone-boundary point k = (1, 0, −0.5), 0.06 eV further from the gap, is left out.", "With so narrow a calculated gap, ε∞ and a light band's mass can be far off, and the polarons' values with them.", "The remaining notes are on the crystal's structure and ground state.", "At its size, the gap in r²SCAN+rVV10 is typically 20 to 40% too narrow, by our tests, and can be under half the real one."]}, "run_times": {"this_property": ["r²SCAN+rVV10 finite-difference Γ-point phonons with their ground state (9 atoms, 200 k-points): 89 s on 16 vCPUs (AMD EPYC).", "r²SCAN DFPT permittivity and Born charges with their ground state (9 atoms, 200 k-points, 945-point k-mesh for the density and further k-points of its own for the field's response): 68 s on 16 vCPUs (AMD EPYC).", "r²SCAN+rVV10 single point with band energies, 2 runs (9 atoms, 108 k-points): 8 s (bands at 105 k-points) and 12 s (bands at 393 k-points) on 16 vCPUs (AMD EPYC).", "r²SCAN+rVV10 single point with band energies, 4 runs (9 atoms, 108 k-points): from 9 s (bands at 1 k-point) to 11 s (bands at 16 k-points) on 4 vCPUs (AMD EPYC), summing to 41 s.", "Together these used 50 vCPU-minutes."]}}